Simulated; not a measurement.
{"formula": "Nb4VS8", "space_group": "P6_3/mmc", "property": "surface energy and work function", "of": {"face": "(1 0 -1 0)", "termination": "half a plane of Nb, with 2 S at 0.94 Å beneath it as cut"}, "method": {"name": "r²SCAN on a slab", "program": "dft", "known_error": "In our r²SCAN tests on four faces of Fe and Ni, work functions were 0.25 to 1.0 eV too low, and Fe's mean surface energy matched measurement; other magnets' are untested."}, "notes": ["The slab was started in the crystal's magnetic order, and no other was tried at the face.", "The surface stress is rough: in our test on one face of a metal, it went from 0.8 to 1.9 N/m with the mesh and the thickness.", "The moments are sizes, for each element's outermost atoms, however deep those lie. Each is within a sphere whose radius is about 0.4 of its atom's shortest bond, so a change in that bond at the face changes the value by that alone.", "The cut leaves half of one plane on each side, and a face that ends in a whole plane can have very different values.", "The cut breaks 9.8 Nb–Nb (3.34 to 3.45 Å) and 9.8 Nb–S (2.51 Å) bonds per nm², for the two new faces together.", "The slab is bare and stoichiometric. A learned potential (PET-OMat) chose its cut and starting positions, from which r²SCAN relaxed it. A reconstruction may have been missed, and no other thickness was tried.", "The remaining notes are on the crystal's structure and ground state.", "Without a U, r²SCAN can turn an insulating sulfide or selenide with moments into a metal, as r²SCAN did GaV₄S₈ in our tests, though most such metals had no gap in HSE06 either.", "r²SCAN can give a metal moments that are too large, or that the real one lacks, and can choose the wrong order."], "caution": "The crystal's structure or ground state is in some doubt; see the notes after the results.", "values": {"surface_energy_J_per_m2": 1.19, "work_function_eV": 4.16, "tensile_surface_stress_averaged_over_directions_N_per_m": 0.7, "outer_atoms_move_out_from_slab_middle_A": {"Nb": -0.25}, "moment_within_spheres_of_topmost_atoms_μB": {"V": 1.7}, "their_moment_within_spheres_in_the_crystal_μB": {"V": 1.77}}, "structure": {"cell": {"a": 6.685, "c": 12.232}, "sites": [["Nb", "2b", 0, 0, 0.25], ["Nb", "6h", 0.4947, 0.9894, 0.25], ["V", "2a", 0, 0, 0], ["S", "4f", "1/3", "2/3", 0.1208], ["S", "12k", 0.1661, 0.3322, 0.6224]], "relaxed_in": "r²SCAN", "starting_structure": "a calculated one from the Materials Project", "slab": {"atoms": 52, "thickness_A": 11.6, "surface_cell": {"a": 6.68, "b": 12.23, "gamma": 90.0}}}, "ground_state": {"method": "r²SCAN", "program": "dft", "energy_above_hull_meV_per_atom": 0, "magnetic_order": "ferromagnetic", "kind_of_order_is_decided_in_this_method": false}, "notes_on_the_results": {"notes": ["The remaining notes are on the crystal's structure and ground state.", "The magnetic order is undecided, since the lowest states are too close to rank with confidence."]}, "run_times": {"this_property": ["The learned potential PET-OMat, first guess at the structure, which DFT may not use (26 atoms): 6 s on 4 vCPUs (AMD EPYC).", "The learned potential PET-OMat, screening and relaxations of candidate slabs, 4 runs: from 66 s (at most 96 atoms, 1 face) to 6.6 min (at most 161 atoms, 9 faces) on 16 vCPUs (AMD EPYC), summing to 11 min.", "r²SCAN relaxation in a fixed cell, 5 runs (spin-polarised, cell with vacuum): from 68 s (26 atoms, 36 k-points, 5 steps) to 12 min (52 atoms, 18 k-points, 18 steps) on 16 vCPUs (AMD EPYC), summing to 22 min.", "r²SCAN single point, 9 runs (spin-polarised): from 76 s (26 atoms, 81 k-points, cell with vacuum) to 4.7 min (52 atoms, 36 k-points, cell with vacuum) on 16 vCPUs (AMD EPYC), summing to 24 min.", "Together these used 15 vCPU-hours.", "These runs were for 5 cuts of its faces together."]}}